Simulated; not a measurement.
{"formula": "BiScF6", "space_group": "R-3", "property": "large polarons", "method": {"name": "r²SCAN, by Fröhlich's model and Feynman's solution of it, from the band masses, the Born charges and the vibrations at Γ", "program": "dft", "known_error": "In our tests on six simple semiconductors and halides, the electrons' coupling lay within 20% of the value that follows from measurements in five (listed by Devreese, arXiv:cond-mat/0004497) and was half of it in CuCl (whose measured phonon we took from memory), and holes, edges of d or f bands and compounds of Pb, Bi or Po weren't tested."}, "notes": ["Spin–orbit coupling is left out. Where an edge is made of the levels of Bi, other than s levels, it can change that carrier's mass severalfold, and the other values change with the mass.", "Masses are in electron masses, at the polar phonons' energy from each band edge, and α is the Fröhlich coupling. The model leaves out short-range forces, which can trap a carrier whatever its α.", "Here k is in the reciprocal vectors of the cell that is given.", "The remaining notes are on the crystal's structure and ground state.", "Without spin–orbit coupling, the gap in r²SCAN of a compound of Pb, Bi or Po can be far wider than the real one, as it is in PbTe and Bi₂Te₃.", "With spin–orbit coupling a gap in r²SCAN is usually too narrow, so it needn't be nearer the real one than the gap without."], "structure": {"cell": {"a": 5.719, "c": 14.936}, "sites": [["Bi", "3a", 0, 0, 0], ["Sc", "3b", 0, 0, 0.5], ["F", "18f", 0.0215, 0.4123, 0.2451]], "relaxed_in": "r²SCAN", "starting_structure": "a calculated one from the Alexandria database"}, "values": {"electron_frohlich_coupling": 5.1, "electron_polaron_binding_meV": 320, "electron_polaron_mass_m_e": 4.9, "hole_frohlich_coupling": 5.43, "hole_polaron_binding_meV": 343, "hole_polaron_mass_m_e": 6.3, "mean_longitudinal_polar_phonon_meV": 58}, "ground_state": {"method": "r²SCAN", "program": "dft", "energy_above_hull_meV_per_atom": 60, "magnetic_order": "none"}, "notes_on_the_results": {"notes": ["ε∞ is 2.41 and ε₀ is 9.99, and 1/ε∞ − 1/ε₀, as a mean over directions, is 0.314. The longitudinal polar modes that screen most lie between 23 and 73 meV. One mean stands for them only roughly.", "Electrons, at the zone-boundary point k = (0.5, 0, 0.5): the conductivity mass is 1.0, and α uses ⟨√m⟩² = 1.1. Summed over the polar modes, α is 5.10, and with a mean phonon of 58 meV the length √(ħ/2mω) is 7.8 Å. The polaron is bound by 320 meV, and its mass is 4.9.", "Holes, at the zone-boundary point k = (0, 0, 1.5): the conductivity mass is 1.2, and α uses ⟨√m⟩² = 1.2. Summed over the polar modes, α is 5.43, and with a mean phonon of 58 meV the length √(ħ/2mω) is 7.3 Å. The polaron is bound by 343 meV, and its mass is 6.3. Another valley at the zone-boundary point k = (0.5, 0, 0.5), 0.07 eV further from the gap, is left out."]}, "run_times": {"this_property": ["r²SCAN DFPT Γ-point phonons, permittivity and Born charges with their ground state (8 atoms, 4×4×4 k-mesh, further k-points of its own for the field's response): 18 s on 16 vCPUs (Intel Xeon).", "r²SCAN single point with band energies, 7 runs (8 atoms, 4×4×4 k-mesh): from 4 s (bands at 1 k-point) to 14 s (bands at 189 k-points) on 4 vCPUs (Intel Xeon), summing to 47 s.", "Together these used 7.9 vCPU-minutes."]}}